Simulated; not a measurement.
{"formula": "GaAl3N4", "space_group": "Cm", "property": "Seebeck coefficient against doping and temperature", "of": {"carriers": "holes"}, "method": {"name": "Boltzmann equation at a constant relaxation time, on r²SCAN's bands with spin–orbit coupling", "program": "The DFT code and BoltzTraP2 26.3.1"}, "notes": ["BoltzTraP2 interpolated the bands from 273 k-points that symmetry leaves distinct, and misses further points near the edges by about 1 meV.", "Each mass is that of one parabolic band with as many holes and the same conductivity or Seebeck coefficient.", "The values without an axis are for grains of all orientations side by side. In so low a symmetry the axes are the conductivity's principal ones, which are found anew at each doping and temperature.", "While one sign of carrier conducts, the coefficient depends on how the relaxation time changes with energy, and not on its length. The second set of values has scattering in proportion to the density of states, which in doped crystals missed measurements by more, nearly always falling short, and sometimes had the wrong sign.", "Doping only moves the Fermi level in the static crystal's bands, which is crude at 10²¹ per cm³. Phonon drag and polarons are left out, and whether the crystal can be so doped or so heated isn't calculated.", "The remaining notes are on the crystal's structure and ground state.", "The gap in r²SCAN is typically 20 to 30% too narrow, by our tests."], "caution": "Some of these results are doubtful; see the notes after them.", "values": {"net_doping_per_cm3": [1e+18, 1e+19, 1e+20, 1e+21], "seebeck_coefficient_microvolt_per_K": {"300 K": [567, 371, 194, 98], "600 K": [716, 518, 327, 170], "900 K": [794, 596, 401, 220]}, "seebeck_coefficient_with_scattering_by_density_of_states_microvolt_per_K": {"300 K": [488, 291, 109, 37], "600 K": [606, 408, 218, 88], "900 K": [689, 491, 298, 139]}, "seebeck_coefficient_by_axis_microvolt_per_K": {"best conducting": {"300 K": [543, 346, 166, 74], "600 K": [674, 477, 286, 140], "900 K": [756, 558, 363, 191]}, "second": {"300 K": [631, 435, 252, 118], "600 K": [766, 568, 373, 194], "900 K": [828, 630, 432, 241]}, "third": {"300 K": [622, 426, 246, 118], "600 K": [763, 565, 370, 192], "900 K": [823, 625, 428, 237]}}, "conductivity_over_relaxation_time_1e18_per_ohm_m_s": {"300 K": [0.022, 0.22, 1.9, 14], "600 K": [0.016, 0.16, 1.6, 14], "900 K": [0.014, 0.14, 1.4, 13]}, "conductivity_over_relaxation_time_by_axis_1e18_per_ohm_m_s": {"best conducting": {"300 K": [0.047, 0.46, 3.9, 19], "600 K": [0.026, 0.26, 2.5, 18], "900 K": [0.019, 0.19, 1.9, 16]}, "second": {"300 K": [0.01, 0.1, 1.1, 12], "600 K": [0.012, 0.12, 1.2, 13], "900 K": [0.013, 0.13, 1.3, 13]}, "third": {"300 K": [0.0089, 0.089, 0.92, 10], "600 K": [0.01, 0.1, 1.0, 11], "900 K": [0.011, 0.11, 1.1, 11]}}, "fermi_level_below_the_valence_band_top_eV": {"300 K": [-0.11, -0.05, 0.02, 0.13], "600 K": [-0.29, -0.17, -0.05, 0.11], "900 K": [-0.5, -0.32, -0.14, 0.06]}, "conductivity_mass_in_electron_masses": {"300 K": [1.3, 1.3, 1.4, 2.0], "600 K": [1.8, 1.8, 1.8, 2.0], "900 K": [2.0, 2.0, 2.0, 2.1]}, "seebeck_mass_in_electron_masses": {"300 K": [1.8, 1.8, 2.0, 3.5], "600 K": [2.8, 2.8, 2.9, 3.7], "900 K": [3.4, 3.4, 3.5, 3.8]}, "highest_power_factor_over_relaxation_time_1e10_W_per_m_K2_s": {"300 K": 13, "600 K": 40, "900 K": 65}, "doping_at_that_power_factor_per_cm3": {"300 K": 1e+21, "600 K": 1e+21, "900 K": 1e+21}, "seebeck_coefficient_at_that_power_factor_microvolt_per_K": {"300 K": 98, "600 K": 170, "900 K": 220}, "with_a_coefficient_of_at_least_100_microvolt_per_K": {"highest_power_factor_over_relaxation_time_1e10_W_per_m_K2_s": {"300 K": 13}, "doping_at_that_power_factor_per_cm3": {"300 K": 9e+20}, "seebeck_coefficient_at_that_power_factor_microvolt_per_K": {"300 K": 100}}, "gap_of_these_bands_eV": 4.1}, "structure": {"cell": {"a": 11.437, "b": 3.125, "c": 5.41, "beta": 118.23}, "sites": [["Ga", "2a", 0, 0, 0], ["Al", "2a", 0.2479, 0, 0.5825], ["Al", "2a", 0.4992, 0, 0.4999], ["Al", "2a", 0.7503, 0, 0.0836], ["N", "2a", 0.1937, 0, 0.1936], ["N", "2a", 0.4357, 0, 0.7633], ["N", "2a", 0.6886, 0, 0.6899], ["N", "2a", 0.9389, 0, 0.2791]], "relaxed_in": "r²SCAN", "starting_structure": "an ordered model of a disordered alloy, made by putting other elements into a structure from the Materials Project or the Crystallography Open Database and relaxing it with the learned potential PET-OMat"}, "ground_state": {"method": "r²SCAN", "program": "dft", "energy_above_hull_meV_per_atom": 5, "magnetic_order": "none"}, "notes_on_the_results": {"notes": ["The bands have a gap of 4.10 eV, against a gap of 4.10 eV without spin–orbit coupling.", "Within 0.3 eV of their top, the valence bands have maxima at Γ (one valley), at Γ (one valley, 0.07 eV lower) and at Γ (one valley, 0.12 eV lower).", "The highest power factor is sought among the dopings of 10¹⁷ to 10²¹ per cm³ that give the coefficient the carriers' own sign, and leave the Fermi level within 0.5 eV of the gap. At 300, 600 and 900 K it is still rising at one of those limits. At 300 K its coefficient is under 100 μV/K in size, so the carriers' own conduction of heat would leave a poor thermoelectric."], "on_the_method": {"known_error": "In our only tests with gaps over 1 eV in r²SCAN, on three oxides and TiCoSb, whose gaps reach 2.2 eV, it fell short of all 14 measured coefficients, typically by a third."}}, "run_times": {"this_property": ["r²SCAN+SOC single point with band energies, 3 runs (8 atoms, 120 k-points): from 8 s (bands at 108 k-points) to 13 s (bands at 137 k-points) on 16 vCPUs (AMD EPYC), summing to 30 s.", "BoltzTraP2, band interpolation and Boltzmann transport (8 atoms, 14 bands, 273 irreducible k-points): 11 s on 4 vCPUs (Intel Xeon).", "BoltzTraP2, band interpolation and search for valleys (8 atoms, 14 bands, 273 irreducible k-points): 6 s on 4 vCPUs (Intel Xeon).", "Together these used 9.1 vCPU-minutes."]}}